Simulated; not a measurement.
{"formula": "Cu2ZnGeSe2S2", "space_group": "Pmn2_1", "property": "point defect", "of": {"defect": "Cr on Zn's site"}, "method": {"name": "r²SCAN supercell at one k-point, searched from several starting structures in PBEsol, corrected for its size, and set against HSE06's band edges", "program": "VASP 6.6.1, with our DFT code for the band edges and the permittivity, and pydefect 0.10.1 for the correction", "known_error": "Twenty-nine levels of Ti to Cu, nearly all in tetrahedral semiconductors, were 0.2 eV from measured ones on average, but both in gaps of over 3.5 eV were 0.8 too high; formation energies were 0.5 eV off for Schottky and Frenkel pairs, nearly all in halides, and a like calculation of neutral oxygen vacancies was 0.8 eV off."}, "notes": ["Charges from +4 to −2 were calculated, in a supercell of 64 atoms whose images lie 12.0 Å apart. There, at one mean-value k-point, away from Γ, VASP relaxed 39 defect structures with PBEsol, and then, with r²SCAN, the best at each charge that the defect held. A relaxation stops, often at its first step in the second functional, once it is predicted to gain under 4 meV more in the first or 8 meV in the second, and that gain is counted. One that runs out of steps may have up to 50 meV left. The size correction (after Kumagai and Oba) uses a static permittivity of 10.4 to 11.2 by axis.", "The remaining notes are on the crystal's structure and ground state.", "r²SCAN puts Cu's and Ag's filled d levels too high, so such a compound's gap is typically 0.6 to 1.1 eV too narrow, and can close."], "caution": "Some of these results are doubtful; see the notes after them.", "values": {"host_band_gap_eV": 1.45, "stable_charges": [1, 0, -1], "further_charges_may_be_stable": true, "transition_levels": [{"charges": "+1/0", "above_valence_band_eV": 0.6, "below_conduction_band_eV": 0.85}, {"charges": "0/-1", "above_valence_band_eV": 1.25, "below_conduction_band_eV": 0.21}], "formation_energy_with_fermi_level_at_valence_band_top_eV": {"+2": 1.17, "+1": 0.57, "0": 1.17, "-1": 2.42, "-2": 4.53}, "formation_energy_with_fermi_level_in_mid_gap_eV": 1.17, "growth_for_these_energies": {"favours_the_defect": "most", "chemical_potentials_from_elements_at_0_K_eV": {"Cr": -1.69, "Zn": -1.25}, "in_equilibrium_with": ["the phases into which the crystal would decompose, in its place", "elemental Ge", "solid GeSe₂ from the Materials Project", "solid ZnS from the Materials Project", "solid Cu₅Ge₂Se₇ (structure by analogy)", "solid Cu₂ZnGeS₄ from our own calculations", "solid ZnCr₂S₄ from the Materials Project"]}, "unpaired_electrons": {"+1": 3, "0": 4, "-1": 5}, "capture_of_a_carrier": {"charge_before": 1, "captures": "electron", "zero_phonon_line_eV": 0.85, "relaxation_energy_eV": 0.11, "mean_phonon_energy_meV": null, "huang_rhys_factor": null, "classical_barrier_to_nonradiative_capture_eV": null, "emission_peak_if_radiative_eV": 0.75, "emission_width_at_300_K_eV": 0.18}}, "structure": {"cell": {"a": 7.672, "b": 6.646, "c": 6.309}, "sites": [["Cu", "4b", 0.249, 0.1895, 0], ["Zn", "2a", 0, 0.3541, 0.485], ["Ge", "2a", 0, 0.6616, 0.9889], ["Se", "4b", 0.2479, 0.8385, 0.1195], ["S", "2a", 0, 0.3431, 0.1126], ["S", "2a", 0, 0.6768, 0.6288]], "relaxed_in": "r²SCAN", "starting_structure": "a calculated one from the Materials Project"}, "ground_state": {"method": "r²SCAN", "program": "our DFT code", "energy_above_hull_meV_per_atom": 7, "magnetic_order": "none"}, "notes_on_the_results": {"notes": ["Aligned by the mean electrostatic potential, HSE06's valence-band top lies 0.63 eV below r²SCAN's, and its conduction-band bottom 0.19 eV above r²SCAN's, whose gap is 0.64 eV with the supercell's settings. Unless it is said below, a deep level stays put while those edges move, so its depth changes by that edge's shift.", "At a charge of +1, with three unpaired electrons and 80% of the atoms' spin on one Cr, it has 2 S at 2.32 to 2.37 Å and 2 Se at 2.50 Å, where Zn had 2 S at 2.34 Å and 2 Se at 2.47 Å. At a charge of 0, with four unpaired electrons and 91% of the atoms' spin on one Cr, it has 2 S at 2.39 Å and 2 Se at 2.53 Å, where Zn had 2 S at 2.34 Å and 2 Se at 2.47 Å. At a charge of −1, with five unpaired electrons and 89% of the atoms' spin on one Cr, it has 2 S at 2.39 Å and 2 Se at 2.57 Å, where Zn had 2 S at 2.34 Å and 2 Se at 2.47 Å.", "These energies put the crystal 7 meV per atom above its competing phases of other formulas, which is within the functional's error, so it is taken as level with them, which narrows the chemical potentials' range or fixes them.", "At a charge of +1 the defect can capture an electron from the conduction-band bottom, which frees 0.85 eV. The atoms then move, by 1.8 amu^½ Å in mass-weighted distance, and give 0.11 eV to phonons, so the emission peaks at 0.75 eV. Of that relaxation, 0.03 eV is the correction for the cell's size, mostly for the ions' polarisation beyond it. The motion and its forces are only those within the cell. They relax too little within the cell for the phonons' energy to be told from noise, but by a classical estimate the band is 0.18 eV wide at half its height at 300 K. As it came, that energy is 29 meV, for a Huang–Rhys factor of 3.8, which is only for information. The two states' parabolas cross 1.3 eV up, which is the classical barrier to capture without light. Any error in HSE06's gap passes into these energies. This isn't the light of a transition within Cr's own d or f shells, which wasn't calculated. With so little relaxation the barrier can't be told from noise either. In our tests in GaN, this method's emission peaks were 0.15 to 0.9 eV too low.", "Where Cr has a partly filled d or f shell, its levels are less sure, since r²SCAN misplaces such a shell. At a charge of +2 a state with four unpaired electrons lay lowest in PBEsol, but had some of its charge in a band. So the one that was kept, with two unpaired electrons, may be an excited state, and that charge more stable than it seems.", "At a charge of +2 and −2, where it isn't stable, the last carriers may be the band's own, which only so small a cell holds near the defect. The level (+1/0) lies inside r²SCAN's own valence band, and would leave the gap if it moved with that edge to HSE06's. Only the nearest neighbours are listed, so longer bonds may be left out.", "The remaining notes are on the crystal's structure and ground state.", "Learned potentials relaxed some other structures of this formula and put them higher, and DFT didn't calculate them, so one may still be lower."]}, "run_times": {"this_property": ["Our DFT code, r²SCAN single point (16 atoms, 36 k-points): 24 s on 4 vCPUs (Intel Xeon Platinum 8488C).", "Our DFT code, HSE06 single point (16 atoms, 54 k-points): 2.1 min on 16 vCPUs (Intel Xeon).", "Our DFT code, r²SCAN single point with band energies (16 atoms, 64 k-points, bands at 4 k-points): 47 s on 4 vCPUs (Intel Xeon Platinum 8259CL).", "Our DFT code, r²SCAN DFPT Γ-point phonons, permittivity and Born charges with their ground state (16 atoms, 120 k-points, further k-points of its own for the field's response): 3.0 min on 16 vCPUs (AMD EPYC).", "pydefect, finite-size charge corrections, 38 runs: 1 to 3 s each on 4 vCPUs (AMD EPYC), summing to 81 s.", "Its runs, timed or not, include those on the perfect crystal, and any on an element, but not those behind its hull of competing phases."]}}